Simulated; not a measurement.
{"formula": "EuHgSnS4", "space_group": "Ama2", "property": "band gap and magnetic moments under pressure", "method": {"name": "r²SCAN+rVV10, from cells of slightly less and more volume with the shape and atoms relaxed, at 0 K", "program": "dft", "known_error": "In our tests of r²SCAN on nine mostly stiff crystals without moments, the gap's dE/d ln V was on average 1.0 eV from the measured one and its dE/dP 7 meV per GPa, though a soft crystal's error per GPa can be many times that, and those tests say nothing of a magnet's slopes."}, "notes": ["The remaining notes are on the crystal's structure and ground state.", "r²SCAN can make the volume of a compound of divalent Eu 5% too small.", "r²SCAN puts europium's filled 4f states too high, so the real gap may be much wider than r²SCAN's.", "The ground state's band edges weren't searched for again with spin–orbit coupling, so its gap with that may be too wide. The ground state's two gaps alone don't show whether spin–orbit coupling has inverted the bands.", "With spin–orbit coupling a gap in r²SCAN+rVV10 is usually too narrow, unless the bands are inverted, so it needn't be nearer the real one than the gap without.", "r²SCAN+rVV10 can choose the wrong magnetic order, or give one to a crystal that really has none."], "caution": "Some of these results are doubtful; see the notes after them.", "values": {"gap_slope_with_pressure_meV_per_GPa": 33.0, "gap_slope_with_log_volume_eV": -1.34, "least_direct_gap_slope_with_log_volume_eV": -1.34, "log_moment_slope_with_log_volume": 0.05, "hydrostatic_bulk_modulus_GPa": 40.5}, "structure": {"cell": {"a": 10.251, "b": 10.302, "c": 6.617}, "sites": [["Eu", "4a", 0, 0, 0], ["Hg", "4b", 0.25, 0.176, 0.4616], ["Sn", "4b", 0.25, 0.2886, 0.9905], ["S", "4b", 0.25, 0.0832, 0.8024], ["S", "4b", 0.25, 0.4468, 0.7313], ["S", "8c", 0.0678, 0.2663, 0.2198]], "relaxed_in": "r²SCAN+rVV10", "starting_structure": "a calculated one from the Open Quantum Materials Database"}, "ground_state": {"method": "r²SCAN+rVV10", "program": "dft", "energy_above_hull_meV_per_atom": 62, "band_gap_eV": 0.19, "band_gap_with_spin_orbit_eV": 0.07, "magnetic_order": "antiferromagnetic"}, "notes_on_the_results": {"notes": ["With 1% less and more volume (steps of 0.01 in ln V), and the shape and atoms relaxed, in the same magnetic order, the pressure changes by +0.41 and −0.40 GPa, which is a bulk modulus of 40.5 GPa. Each 1% of volume changes a by 0.37%, b by 0.49% and c by 0.14%.", "The r²SCAN+rVV10 gap changes by +14 meV when squeezed and by −13 meV when stretched, so dE/d ln V is −1.34 eV and dE/dP is 33.0 meV per GPa.", "The gap stays direct, so the least direct gap has nearly the same slope.", "The integral of the spin density's size, which is 1.01 μB per atom, changes by −0.05% when squeezed and by +0.05% when stretched, so d ln m/d ln V is 0.05.", "Spin–orbit coupling more than halves the gap in r²SCAN+rVV10, so these values, which leave it out, may be far off."]}, "run_times": {"this_property": ["r²SCAN+rVV10 relaxation in a fixed cell, 7 runs (28 atoms, 60 k-points, spin-polarised): from 79 s (1 step) to 3.1 min (5 steps) on 16 vCPUs (AMD EPYC), summing to 16 min.", "r²SCAN+rVV10 single point with band energies, 3 runs (28 atoms, 60 k-points, spin-polarised): from 2.7 min (bands at 88 k-points) to 3.2 min (bands at 91 k-points) on 16 vCPUs (AMD EPYC), summing to 9.1 min.", "Together these used 6.8 vCPU-hours."]}}